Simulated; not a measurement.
{"formula": "Ni4ZnAl3", "space_group": "P4/mmm", "property": "electric field gradients and quadrupole couplings", "method": {"name": "r²SCAN", "program": "our DFT code", "known_error": "In our tests on 74 crystals, 83 quadrupole couplings of various elements lay typically 10% from the measured ones, and within 25% four times in five, though small ones can be far off."}, "notes": ["The gradients are for atoms at rest. Vzz is the tensor's principal value of largest size. A coupling is the size of eQVzz/h, for the isotope's tabulated quadrupole moment Q (Stone, IAEA, INDC(NDS)-0833, 2021). A site's number counts its element's sites in the structure's order."], "caution": "Some of these results are doubtful; see the notes after them.", "structure": {"cell": {"a": 2.86, "c": 11.436}, "sites": [["Ni", "2g", 0, 0, 0.1273], ["Ni", "2g", 0, 0, 0.3745], ["Zn", "1c", 0.5, 0.5, 0], ["Al", "1d", 0.5, 0.5, 0.5], ["Al", "2h", 0.5, 0.5, 0.2488]], "relaxed_in": "r²SCAN", "starting_structure": "a calculated one from the Alexandria database"}, "values": {"sites": {"Ni1": {"Vzz_1e21_V_per_m2": 0.03}, "Ni2": {"Vzz_1e21_V_per_m2": null}, "Zn": {"Vzz_1e21_V_per_m2": -0.24, "asymmetry": 0.0, "isotope": "67Zn", "quadrupole_coupling_size_MHz": 0.703, "highest_NQR_line_MHz": 0.211}, "Al1": {"Vzz_1e21_V_per_m2": -0.07, "asymmetry": 0.0, "Vzz_axis": "along c", "isotope": "27Al", "quadrupole_coupling_size_MHz": 0.258, "highest_NQR_line_MHz": 0.077}, "Al2": {"Vzz_1e21_V_per_m2": 0.08, "asymmetry": 0.0, "Vzz_axis": "along c", "isotope": "27Al", "quadrupole_coupling_size_MHz": 0.268, "highest_NQR_line_MHz": 0.08}}}, "ground_state": {"method": "r²SCAN", "program": "our DFT code", "energy_above_hull_meV_per_atom": 1, "magnetic_order": "none"}, "notes_on_the_results": {"notes": ["In 10²¹ V/m², Vzz comes out as −0.15 (asymmetry 0.00) at Ni2. That isn't given as a value, since it changes much with the k-points.", "At Al1, a coarser mesh of k-points changes the gradient by 23%.", "At Al2, a coarser mesh of k-points changes the gradient by 19%.", "By Löwdin's projections, Al1's p orbital along the axis of Vzz holds 0.83 electrons, and the two across it 0.82 each on average; Al2's p orbital along the axis of Vzz holds 0.92 electrons, and the two across it 0.83 each on average. These counts move charge from anions to cations, so they compare only between sites with like neighbours, and to about 0.03 electron. In our tests an imbalance of under 0.2 electron followed the gradient poorly.", "The gradient at Ni1 is less sure than the known error says. In our repeats of gradients over 0.3 × 10²¹ V/m² that passed our other checks, our DFT code's and VASP's sizes differed by over a quarter at 17 of 48 sites of Ni and 12 of 44 of Ir, against 4% of all others.", "At Ni1 and Zn, a coarser mesh of k-points may change the gradient by up to a quarter, or by 0.04 × 10²¹ V/m² where it is small.", "At Ni1 the asymmetry comes out as 0.00, and 61Ni's coupling and highest NQR line as 0.104 and 0.052 MHz. Only Vzz is given as a value, and it shows only that the gradient is near zero, since in a metal so small a one may be mostly the k-mesh's noise."]}, "run_times": {"this_property": ["Our DFT code, r²SCAN single point with electric field gradients (8 atoms, 3,920 k-points): 14 s on 16 vCPUs (AMD EPYC).", "Our DFT code, r²SCAN single point with electric field gradients (8 atoms, 1,936 k-points): 23 s on 4 vCPUs (AMD EPYC).", "Our DFT code, r²SCAN single point (8 atoms, 864 k-points): 17 s on 4 vCPUs (AMD EPYC).", "Together these used 6.4 vCPU-minutes."]}}